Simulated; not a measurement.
{"formula": "Li8N2Se", "space_group": "I4_1md", "property": "point defect", "of": {"defect": "N vacancy"}, "method": {"name": "r²SCAN supercell at one k-point, searched from several starting structures in PBEsol, corrected for its size, and set against HSE06's band edges", "program": "VASP 6.6.1, with our DFT code for the band edges and the permittivity, and pydefect 0.10.1 for the correction", "known_error": "Seven anion vacancies' levels were 0.6 eV from measured ones on average; formation energies were 0.5 eV off for Schottky and Frenkel pairs, nearly all in halides, and a like calculation of neutral oxygen vacancies was 0.8 eV off."}, "notes": ["Charges from +3 to −1 were calculated, in a supercell of 88 atoms whose images lie 9.9 Å apart. There, at one mean-value k-point, away from Γ, VASP relaxed eleven defect structures with PBEsol, and then, with r²SCAN, the best at each charge that the defect held. A relaxation stops, often at its first step in the second functional, once it is predicted to gain under 4 meV more in the first or 8 meV in the second, and that gain is counted. One that runs out of steps may have up to 50 meV left. The size correction (after Kumagai and Oba) uses a static permittivity of 18.5 to 18.6 by axis.", "Aligned by the mean electrostatic potential, HSE06's valence-band top lies 0.59 eV below r²SCAN's, and its conduction-band bottom 0.12 eV below r²SCAN's, whose gap is 2.53 eV with the supercell's settings. Unless it is said below, a deep level stays put while those edges move, so its depth changes by that edge's shift.", "The remaining notes are on the crystal's structure and ground state.", "The gap in r²SCAN is typically 20 to 30% too narrow, by our tests."], "values": {"host_band_gap_eV": 3.0, "stable_charges": [3, 2, 1, 0], "transition_levels": [{"charges": "+3/+2", "above_valence_band_eV": 0.59, "below_conduction_band_eV": 2.41}, {"charges": "+2/+1", "above_valence_band_eV": 1.25, "below_conduction_band_eV": 1.76}, {"charges": "+1/0", "above_valence_band_eV": 2.94, "below_conduction_band_eV": 0.06}], "formation_energy_with_fermi_level_at_valence_band_top_eV": {"+3": -2.54, "+2": -1.95, "+1": -0.71, "0": 2.23, "-1": 5.46}, "formation_energy_with_fermi_level_in_mid_gap_eV": 0.79, "growth_for_these_energies": {"favours_the_defect": "most", "chemical_potentials_from_elements_at_0_K_eV": {"N": -1.8}, "in_equilibrium_with": ["elemental Li", "solid Li₂Se from the Materials Project"]}, "opposite_growth": {"chemical_potentials_from_elements_at_0_K_eV": {"N": -1.03}, "in_equilibrium_with": ["N₂ gas at 1000 K and 1 bar"], "adds_to_formation_energy_eV": 0.77}, "unpaired_electrons": {"+3": 0, "+2": 1, "+1": 0, "0": 1}, "capture_of_a_carrier": {"charge_before": 2, "captures": "electron", "zero_phonon_line_eV": 1.76, "relaxation_energy_eV": 0.69, "mean_phonon_energy_meV": 58, "huang_rhys_factor": 11.9, "classical_barrier_to_nonradiative_capture_eV": 0.42, "emission_peak_if_radiative_eV": 1.07, "emission_width_at_300_K_eV": 0.52}}, "structure": {"cell": {"a": 7.02, "c": 9.897}, "sites": [["Li", "4a", 0, 0, 0], ["Li", "4a", 0, 0, 0.4229], ["Li", "8b", 0, 0.1533, 0.1935], ["Li", "16c", 0.1881, 0.2353, 0.5584], ["N", "8b", 0, 0.2685, 0.3841], ["Se", "4a", 0, 0, 0.7349]], "relaxed_in": "r²SCAN", "starting_structure": "a calculated one from the Materials Project"}, "ground_state": {"method": "r²SCAN", "program": "our DFT code", "energy_above_hull_meV_per_atom": 0, "magnetic_order": "none"}, "notes_on_the_results": {"notes": ["No negative state was found to be stable in the gap (though the crossing (0/−1) lies only 0.22 eV inside the conduction band).", "At a charge of +3, its 9 nearest Li (at first 1.92 to 2.18 Å away) move by 0.1 to 0.7 Å outwards. At a charge of +2, with one unpaired electron, its 9 nearest Li (at first 1.92 to 2.18 Å away) move by 0.1 to 0.6 Å outwards. At a charge of +1, its 9 nearest Li (at first 1.92 to 2.18 Å away) move by up to 0.3 Å outwards and 0.1 Å inwards. At a charge of 0, with one unpaired electron and 60% of the atoms' spin on seven Li, its 9 nearest Li (at first 1.92 to 2.18 Å away) move by up to 0.4 Å outwards and 0.1 Å inwards.", "At a charge of +2 the defect can capture an electron from the conduction-band bottom, which frees 1.76 eV. The atoms then move, by 2.8 amu^½ Å in mass-weighted distance, and give 0.69 eV to phonons, so the emission peaks at 1.07 eV. Of that relaxation, 0.32 eV is the correction for the cell's size, mostly for the ions' polarisation beyond it. The motion and its forces are only those within the cell. By the forces that set off that motion, the phonons' mean energy is 58 meV, and so the Huang–Rhys factor is 12. That makes the band 0.47 eV wide at half its height in the cold, and 0.52 eV at 300 K. The two states' parabolas cross 0.42 eV up, which is the classical barrier to capture without light. Any error in HSE06's gap passes into these energies. Stiff modes rule the phonons' mean energy, so the Huang–Rhys factor is a lower bound. In our tests in GaN, this method's emission peaks were 0.15 to 0.9 eV too low.", "N₂ is taken as no richer than at 1000 K and 1 bar, and all else is at 0 K. With the Fermi level less than 0.98 eV above the valence-band top its energy is below zero, so it would form until it had pushed the Fermi level back.", "At a charge of −1, where it isn't stable, the last carriers may be the band's own, which only so small a cell holds near the defect. The level (+3/+2) lies inside r²SCAN's own valence band, and would leave the gap if it moved with that edge to HSE06's. HSE06 often makes so wide a gap too narrow, by a few tenths of an eV or, in the widest, by over 2 eV, so levels may lie further from one edge or both than is given, and one just inside the true gap may be missed. The edges' error also passes into the formation energies of charged states, and of those with a shallow or localised carrier."]}, "run_times": {"this_property": ["Our DFT code, r²SCAN single point (22 atoms, 75 k-points): 10 s on 4 vCPUs (Intel Xeon).", "Our DFT code, HSE06 single point with band energies (22 atoms, 75 k-points, bands at 4 k-points): 1.8 min on 16 vCPUs (Intel Xeon).", "Our DFT code, r²SCAN single point with band energies (22 atoms, 75 k-points, bands at 4 k-points): 12 s on 4 vCPUs (Intel Xeon).", "Our DFT code, r²SCAN DFPT Γ-point phonons, permittivity and Born charges with their ground state (22 atoms, 75 k-points, further k-points of its own for the field's response): 41 s on 16 vCPUs (AMD EPYC).", "pydefect, finite-size charge corrections, 16 runs: 2 to 4 s each on 4 vCPUs (AMD EPYC), summing to 41 s.", "Its runs, timed or not, include those on the perfect crystal, and any on an element, but not those behind its hull of competing phases."]}}